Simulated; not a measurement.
{"formula": "Ge", "space_group": "Fd-3m", "property": "point defect", "of": {"defect": "Na on Ge's site"}, "method": {"name": "r²SCAN supercell at one k-point, searched from several starting structures in PBEsol, corrected for its size, and set against HSE06's band edges, with the energies of the states that are stable or nearly so from a larger supercell of 128 atoms", "program": "VASP 6.6.1, with our DFT code for the band edges and the permittivity, and pydefect 0.10.1 for the correction", "known_error": "This sort of defect wasn't checked systematically, but donors' levels deeper than 0.1 eV were 0.4 eV from measured ones on average, and anion vacancies' 0.6 eV; formation energies were 0.5 eV off for Schottky and Frenkel pairs, nearly all in halides, and a like calculation of neutral oxygen vacancies was 0.8 eV off; those tests had no larger supercell. This method failed a later check on impurities in Ge, which was that check's only host with a gap under 1 eV. It missed 7 of 21 measured levels, and we allowed at most a fifth. With each missed one put at a band edge, it was off by 24% of the gap on average, and a guess of mid-gap by 23%. That leaves out 9 more, which it hadn't settled or hadn't been run for."}, "notes": ["Charges from −1 to −3 were calculated, in a supercell of 54 atoms whose images lie 12.0 Å apart. There, at one mean-value k-point, away from Γ, VASP relaxed nine defect structures with PBEsol, and then, with r²SCAN, the best at each charge that the defect held. A relaxation stops, often at its first step in the second functional, once it is predicted to gain under 4 meV more in the first or 8 meV in the second, and that gain is counted. One that runs out of steps may have up to 50 meV left. The size correction (after Kumagai and Oba) uses a static permittivity of 17.5. Across a direct gap of only 0.37 eV that permittivity may be too large, and so the correction too small.", "Only the nearest neighbours are listed, so longer bonds may be left out."], "caution": "Some of these results are doubtful; see the notes after them.", "values": {"host_band_gap_eV": 0.77, "stable_charges": null, "transition_levels": [{"charges": "-1/-3", "above_valence_band_eV": null, "below_conduction_band_eV": null}], "formation_energy_with_fermi_level_at_valence_band_top_eV": {"-1": null, "-2": 4.02, "-3": 4.51}, "formation_energy_with_fermi_level_in_mid_gap_eV": null, "growth_for_these_energies": {"favours_the_defect": "most", "chemical_potentials_from_elements_at_0_K_eV": {"Na": -0.42, "Ge": 0.0}, "in_equilibrium_with": ["elemental Ge", "solid NaGe from the Materials Project"]}, "capture_of_a_carrier": {"charge_before": -3, "captures": "hole", "zero_phonon_line_eV": 0.49, "relaxation_energy_eV": 0.16, "mean_phonon_energy_meV": null, "huang_rhys_factor": null, "classical_barrier_to_nonradiative_capture_eV": null, "emission_peak_if_radiative_eV": 0.34, "emission_width_at_300_K_eV": 0.21}}, "structure": {"origin_choice": 2, "cell": {"a": 5.673}, "sites": [["Ge", "8a", 0.125, 0.125, 0.125]], "relaxed_in": "r²SCAN", "starting_structure": "a measured one from the Crystallography Open Database"}, "ground_state": {"method": "r²SCAN", "program": "our DFT code", "energy_above_hull_meV_per_atom": 0, "magnetic_order": "none"}, "notes_on_the_results": {"notes": ["Aligned by the mean electrostatic potential, HSE06's valence-band top lies 0.12 eV below r²SCAN's, and its conduction-band bottom 0.24 eV above r²SCAN's, whose gap is 0.41 eV with the supercell's settings. Unless it is said below, a deep level stays put while those edges move, so its depth changes by that edge's shift.", "With r²SCAN, VASP also relaxed the states that are stable or nearly so in a larger supercell, of 128 atoms whose images lie 16.0 Å apart, and corrected them likewise. That changed their energies by +0.41 eV at −1, +0.20 eV at −2 and +0.17 eV at −3. The results include those changes, while the structures, the relaxation that follows a capture and any other state's energy are the first cell's. Counting from the valence-band top, the first cell alone gave (0/−1) shallow, about 0.012 eV from the valence-band top by a hydrogen-like model; (−1/−3) at 0.65 eV. Not all of that is settled. A still larger cell might move (−1/−3) and the formation energy by up to as much again, either way.", "At a charge of −3, it has 7 Ge at 2.71 to 3.17 Å, where Ge had 4 Ge at 2.46 Å, and lies 1.3 Å off the site, and one Ge atom has moved 1.5 Å away from the defect's site. At a charge of −1, it has 6 Ge at 2.69 to 3.17 Å, where Ge had 4 Ge at 2.46 Å, and lies 1.3 Å off the site, and one Ge atom has moved 1.2 Å away from the defect's site.", "These energies put the crystal 1 meV per atom above its competing phases of other formulas, which is within the functional's error, so it is taken as level with them, which narrows the chemical potentials' range or fixes them.", "At a charge of −3 the defect can capture a hole from the valence-band top, which frees 0.49 eV. The atoms then move, and give 0.16 eV to phonons, so the emission peaks at 0.34 eV. By the forces that set off that motion, the phonons' mean energy is 17 meV, and so the Huang–Rhys factor is 8.9. That makes the band 0.12 eV wide at half its height in the cold, and 0.21 eV at 300 K. The two states' parabolas cross 0.18 eV up, which is the classical barrier to capture without light. Any error in HSE06's gap passes into these energies. This capture is at the level (−2/−3), 0.49 eV above the valence-band top and 0.27 eV below the conduction-band bottom. That isn't among the levels above, since the state at a charge of −2 seems to miss being stable by 0.04 eV (which isn't settled) where it comes nearest. In that state, with one unpaired electron, it has 6 Ge at 2.72 to 3.11 Å, where Ge had 4 Ge at 2.46 Å, and lies 1.3 Å off the site, and one Ge atom has moved 1.5 Å away from the defect's site. The atoms' path between the two charges isn't known, so the phonons' energy, the Huang–Rhys factor and the barrier can't be trusted. In our tests in GaN, this method's emission peaks were 0.15 to 0.9 eV too low.", "No run was made at a positive charge, since the search stops where PBEsol shows no level of the defect's own for more holes, so such a state isn't ruled out.", "This method gives each carrier all of its band edge's move from r²SCAN to HSE06, or none of it, though a carrier may really take a part. Carriers that several atoms near the defect share, or that spread widely only in the larger supercell, are given none, which may leave the calculated state too low at a charge of −1. Carriers in a wide orbital are given all of it, which raises the calculated state by 0.1 eV at a charge of −2, and may be too much. So the energy at a charge of −1 turns on that, and isn't settled. That leaves the list of stable charges and the levels (0/−1) and (−1/−3) unsettled.", "No charge more positive than −1 was calculated. The defect may rearrange again to take more carriers, so which of those are stable isn't known.", "These numbers aren't settled, and are only for information. The charges that came out stable are 0, −1 and −3. With the Fermi level at the valence-band top, the formation energy came out at 3.44 eV at a charge of 0 and 3.45 eV at −1. Counted from the valence-band top, the runs put the level (0/−1) at 0.01 eV and the level (−1/−3) at 0.53 eV. In mid-gap the formation energy came out at 3.07 eV.", "The remaining notes are on the crystal's structure and ground state.", "In r²SCAN, a gap as narrow as this crystal's is often half the real one, or less."]}, "run_times": {"this_property": ["Our DFT code, r²SCAN single point (2 atoms, 6×6×6 k-mesh): 4 s on 4 vCPUs (Intel Xeon).", "Our DFT code, HSE06 single point with band energies (2 atoms, 7×7×7 k-mesh, bands at 3 k-points): 10 s on 16 vCPUs (AMD EPYC).", "Our DFT code, r²SCAN single point with band energies (2 atoms, 7×7×7 k-mesh, bands at 4 k-points): 5 s on 4 vCPUs (Intel Xeon).", "Our DFT code, r²SCAN DFPT Γ-point phonons, permittivity and Born charges with their ground state (2 atoms, 9×9×9 k-mesh, further k-points of its own for the field's response): 20 s on 4 vCPUs (Intel Xeon).", "pydefect, finite-size charge corrections, 17 runs: 1 to 2 s each on 4 vCPUs (AMD EPYC), summing to 31 s.", "Its runs, timed or not, include those on the perfect crystal, and any on an element, but not those behind its hull of competing phases."]}}